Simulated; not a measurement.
{"step": "CH3C(O)CHCHCHCH* + O* → CH3C(O)CHCCHCH* + OH*", "face": "Ir(111)", "about": "Part of a network of reactions for the thermal atomic layer deposition of Ir on itself. The slab was cut from the crystal at rev-vdW-DF2's lattice (a = 3.859 Å), and is 11.1 Å thick, with its lowest 67% of atoms held. In rev-vdW-DF2's tests of this slab with Cl, CO and an adatom, a finer k-mesh than the energies' moved an energy of adsorption by up to 0.02 eV (1.0%), a wider cell (where the site was the same) by 0.05 eV (2.3%), and more held layers by 0.06 eV (2.9%), where the percentages are of those energies' mean size.", "method": "Plane-wave PAW DFT in our DFT code. rev-vdW-DF2 made the structures and vibrations, from starts that learned potentials proposed, and r²SCAN+rVV10, optB88-vdW and RPBE are single points on those structures. optB88-vdW is close kin to rev-vdW-DF2, so their agreement shows little, and RPBE has no dispersion, so it binds large fragments too weakly. A star marks what is adsorbed. Each fragment is alone in its cell on a clean face, where a film that grows is crowded and rough. Energies are electronic, with no zero-point energy unless they say so. The slab is Ir96, with its lowest 64 atoms held, in a cell of 1.03 nm² by 30 Å, with a dipole correction. Its k-mesh is 2×2 shifted for structures and 3×3 shifted for energies, which are extrapolated from a Gaussian smearing of 0.2 eV. Each energy had a search for lower electronic states. rev-vdW-DF2's also tested for a magnet, and the other methods have spin only where it found one. Wavenumbers are with the slab held still, so by the reduced mass the stretch of a bond to one of its atoms is too low, by up to about half where that atom is much the lighter. Reactants and products are each at their lowest found, and apart, from runs that aren't among those timed here. Atoms count as bonded within 1.22 times the sum of their covalent radii plus 0.1 Å, and hollows of different stacking aren't told apart.", "search": "The learned potential PET-MAD began 18 scans and 40 guesses with the bonds half made, and refined the lowest, which it also tried at 24 other places. Another learned potential climbed from 32 copies of the lowest tops. DFT tried 4 of the lowest paths, and a lower one may exist. Moves between sites and conformers are taken to be faster than the step. One calculator jumped between all these structures, which is the likely cause of any warning on its trajectory's energy.", "known_errors": ["Against 15 barriers of small molecules on Ru, Rh, Ir and NiAl, derived from measurements (three are those of functionals that match molecular beams, one of them RPBE), the mean absolute error was 0.41 eV (46% of the mean size) in rev-vdW-DF2, 0.50 (55%) in r²SCAN+rVV10, 0.35 (39%) in optB88-vdW and 0.16 (18%) in RPBE. On average rev-vdW-DF2 put the 7 from the gas 0.56 eV (77%) too low, the 5 splittings on the surface 0.29 eV (31%) too low and the 3 recombinations 0.28 eV (22%) too high. In rev-vdW-DF2, 29 differences between them of over 0.2 eV (0.87 on average) were 58% off, and 86% had the right sign. So rev-vdW-DF2 missed our pass mark (0.2 eV and 25%, with differences under 50% off and 85% right in sign). RPBE met it. Trends between faces are barely tested. No measured case had a halogen, a precursor or a large ligand, or was on Mo or a silicide.", "A random 162 steps were searched again on PET-MAD alone, about three times as hard and from another seed. In rev-vdW-DF2 its top was over 0.1 eV lower (about 14% of a typical barrier) in 24, and that much higher in 11. Only 10 of the lower ones were converged saddles that lead to the products, and those were at most 0.5 eV lower.", "As a test of the program alone, VASP made r²SCAN+rVV10 single points on the same structures for 1099 steps of smaller fragments without spin. Its barriers differed from our DFT code's by a mean 0.004 eV (0.6% of their mean size), and by at most 0.03."], "outcome": "The top is a saddle that was converged on DFT's forces, with a negative curvature along its mode. DFT relaxations from its two sides gave the structures before and after it. Those could stop at 0.05 eV/Å, so either may be a shelf and no true minimum.", "top_above_the_reactants_eV": {"rev-vdW-DF2": 1.43, "r²SCAN+rVV10": 1.59, "optB88-vdW": 1.4, "RPBE": 1.51, "range": "0.19 eV, 13% of their mean size (0.19 eV without RPBE)"}, "reaction_energy_eV": {"rev-vdW-DF2": -0.03, "r²SCAN+rVV10": -0.13, "optB88-vdW": 0.02, "RPBE": -0.08, "range": "0.15 eV, of values near zero (0.15 eV without RPBE)", "signs": "too near zero to tell"}, "rates": {"about": "By transition-state theory, at kT/h over the highest in free energy of the top and the two sides, with no tunnelling, diffusion or count of equivalent paths. Where two fragments meet, a constant is per site, and is to be multiplied by both coverages. The adsorbate's atoms vibrate harmonically on a rigid slab, with imaginary modes and those under 50 cm⁻¹ raised to that, which understates the entropy of what is loosely bound.", "°C": [200, 300, 400], "forward": {"rev-vdW-DF2_zero_point_change_to_the_top_eV": -0.15, "rev-vdW-DF2_prefactor_over_the_top_at_300_°C_per_s": "1.5e+13", "log10_rate_constant_per_s": {"rev-vdW-DF2": [-0.6, 1.9, 3.6], "r²SCAN+rVV10": [-2.2, 0.5, 2.5], "optB88-vdW": [-0.2, 2.2, 3.9], "RPBE": [-1.4, 1.2, 3.0], "range": [2.0, 1.7, 1.4], "range_without_RPBE": [2.0, 1.7, 1.4]}}, "backward": {"rev-vdW-DF2_zero_point_change_to_the_top_eV": -0.15, "rev-vdW-DF2_prefactor_over_the_top_at_300_°C_per_s": "5.0e+12", "log10_rate_constant_per_s": {"rev-vdW-DF2": [-1.3, 1.2, 2.9], "r²SCAN+rVV10": [-4.1, -1.1, 1.0], "optB88-vdW": [-0.4, 1.9, 3.5], "RPBE": [-2.7, 0.0, 1.9], "range": [3.7, 3.0, 2.5], "range_without_RPBE": [3.7, 3.0, 2.5]}}}, "in_rev-vdW-DF2": {"apart": {"CH3C(O)CHCHCHCH*": "C to 2 Ir; C to 1 Ir (×3); O to 1 Ir", "O*": "O to 3 Ir", "CH3C(O)CHCCHCH*": "C to 2 Ir; C to 1 Ir (×2); C to 3 Ir; O to 1 Ir", "OH*": "O to 2 Ir"}, "along_the_path": {"before": {"eV_against_the_top_on_the_structures_mesh": -1.1, "parting_C5–H6_Å": 1.1, "forming_H6–O15_Å": 2.58, "bonded": "C to 2 Ir; C to 1 Ir (×3); O to 1 Ir; O to 3 Ir"}, "top": {"eV_against_the_top_on_the_structures_mesh": 0.0, "parting_C5–H6_Å": 1.33, "forming_H6–O15_Å": 1.28, "bonded": "C to 2 Ir; C to 1 Ir (×2); O to 1 Ir; O to 2 Ir"}, "after": {"eV_against_the_top_on_the_structures_mesh": -0.41, "parting_C5–H6_Å": 1.98, "forming_H6–O15_Å": 0.99, "bonded": "C to 2 Ir; C to 1 Ir (×2); O to 1 Ir; O to 2 Ir"}}, "at_the_top": {"bonds_to_the_slab_Å": {"C1–Ir(s)": [2.09, 2.2], "C5–Ir(s)": [2.04], "C7–Ir(s)": [2.27], "O14–Ir(s)": [2.13], "O15–Ir(s)": [2.07, 2.08]}, "own_bonds_Å": {"C1–C3": 1.43, "C3–C5": 1.42, "C5–H6": 1.33, "C5–C7": 1.5, "C7–C9": 1.44, "C9–C10": 1.5, "C9–O14": 1.28}, "bader_charge_e": -1.07, "bader_charges_e": {"C1": -0.24, "C3": -0.0, "C5": -0.25, "C7": -0.1, "C9": 0.75, "C10": 0.01, "O14": -1.06, "O15": -0.83}, "work_function_eV": {"clean": 5.75, "with_it": 4.64}, "d_band_centre_of_the_bonded_atoms_when_clean_eV": -2.13, "largest_move_of_a_slab_atom_Å": 0.16, "wavenumbers_cm-1": "1278i 70 105 133 141 176 226 259 284 297 312 334 426 458 499 526 548 590 593 685 792 829 857 907 960 987 989 1099 1138 1168 1206 1225 1290 1329 1346 1381 1402 1423 1428 2934 2965 2998 3007 3022 3049", "structure_Å": "C1 0.00 0.00 1.79; H2 -0.79 0.42 2.42; C3 0.81 -0.99 2.43; H4 0.40 -1.44 3.36; C5 2.05 -1.44 1.93; H6 3.04 -0.55 1.98; C7 2.72 -2.75 2.21; H8 3.68 -2.70 2.75; C9 1.89 -3.87 2.57; C10 2.35 -4.90 3.54; H11 3.45 -4.99 3.52; H12 2.05 -4.60 4.56; H13 1.89 -5.87 3.32; O14 0.68 -3.96 2.14; O15 4.10 0.06 1.61; Ir(s) -0.83 -1.16 0.11; Ir(s) 0.55 1.16 0.14; Ir(s) 1.92 -1.22 -0.10; Ir(s) 3.27 -3.55 0.16; Ir(s) 0.52 -3.60 0.04; Ir(s) 4.69 -1.17 0.04; Ir(s) 3.31 1.17 0.05"}}, "run_times": ["a search for a fragment's poses with the learned potential PET-MAD (110 atoms): 1,038 s on 16 vCPUs (AMD EPYC).", "a search for a step's saddles with the learned potential PET-MAD (111 atoms): 3,071 s on 16 vCPUs (AMD EPYC).", "rev-vdW-DF2 search for a saddle and its ends in our DFT code, with the learned potential PET-MAD choosing the steps, 2 runs (111 atoms): 911 to 1,483 s each on 16 vCPUs (AMD EPYC).", "rev-vdW-DF2 relaxation of a slab in our DFT code (96 atoms): 58 s on 16 vCPUs (AMD EPYC).", "rev-vdW-DF2 single point on a slab in our DFT code, with a search for lower electronic states, 3 runs (96 to 111 atoms): 37 to 745 s each on 16 vCPUs (AMD EPYC).", "r²SCAN+rVV10 single point on a slab in our DFT code, with a search for lower electronic states, 2 runs (96 to 111 atoms): 276 to 322 s each on 16 vCPUs (AMD EPYC).", "optB88-vdW single point on a slab in our DFT code, with a search for lower electronic states, 2 runs (96 to 111 atoms): 70 to 123 s each on 16 vCPUs (AMD EPYC).", "RPBE single point on a slab in our DFT code, with a search for lower electronic states, 2 runs (96 to 111 atoms): 52 to 111 s each on 16 vCPUs (AMD EPYC).", "searches for saddles and their ends with a learned potential, and not DFT (111 atoms): 6 s on one shared H100.", "rev-vdW-DF2 force constants of an adsorbate by finite differences in our DFT code, 3 runs (111 atoms): 965 to 1,057 s each on 16 vCPUs (AMD EPYC)."]}